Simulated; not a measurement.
{"material": "amorphous Ca₀.₉Sc₀.₁O₁.₀₅ on Ge", "family": "amorphous insulators on silicon, germanium and other cubic channels", "design": {"channel": "Ge", "host": "Ca", "guest": "Sc", "share": 0.1, "nitrogen": 0}, "what": "one cell of amorphous Ca₀.₉Sc₀.₁O₁.₀₅", "formula": "Ca50Sc6O59", "method": "Quenched from the melt with the learned potential PET-MAD, which also gave the vibrations, and relaxed with its cell in r²SCAN (our DFT code). The gap with vibrations is from one snapshot, so its difference from the gap at rest is noisy. A gap is at Γ. It passes over one filled level for every 20 anions, and up to as many empty ones that are spread over fewer than ten atoms. Our DFT code is version 0.2.0, and VASP is version 6.6.1, in our patched build r10. PET-MAD gives forces in two ways, as the gradient of its energy and by a quicker direct prediction, which needn't agree with it. This cell was quenched with the gradient, and the glasses in the method's own check against measurements with the direct forces. The optical permittivity is from r²SCAN in VASP.", "check_against_measurements": {"summary": "This method failed its check, against internal photoemission from one group on 12 channels and photoemission from seven groups on silicon. Between channels, a change in the insulator's conduction edge over the channel's valence edge was 0.68 eV off (root mean square), where 0.5 was allowed and predicting no change gives 0.70. A change of insulator was 0.69 eV off for electrons, against 0.64, and 0.87 for holes, against 0.92. Without silica, both were about twice as far off as predicting no change. Against internal photoemission, the conduction edges of insulators other than silica lay 0.5 eV too low on silicon, on average, and 0.5 eV too high on germanium. Barriers for holes were 0.7 eV too high on average, and Al₂O₃'s and HfO₂'s on silicon 0.9 to 2.3 eV too high. Nine of the alloy channels weren't compared, SiGe among them. The channel's gap, which the barrier for electrons subtracts, is unchecked, as are the density, the permittivity and the bonds.", "properties": {}}, "caveats": ["By our own rule, a cell is partly crystallised if its cations' strongest Bragg peak is over half a perfect crystal's. Glassy ones have 0.15 to 0.4 of it, and some lie between.", "The hybrid's gaps of these glasses can miss those of real films by about 2 eV either way. Silica's is 9.9 eV against a measured 8.9 (Afanas'ev and Stesmans, 2000)."], "quench_ps": 13.8, "partly_crystallised": false, "density_g_cm3": 3.0, "optical_permittivity_zz": 3.405, "gap_ev": {"r2scan": 3.482, "hse06": 4.397, "dielectric_dependent_pbe0": 5.493, "dielectric_dependent_pbe0_with_vibrations": 5.098}, "cations": {"Ca": {"anions_around": 5.08, "median_bond_angstrom": 2.339}, "Sc": {"anions_around": 4.833, "median_bond_angstrom": 2.06}}, "largest_force_left_ev_angstrom": 0.012, "structure_from_learned_potential": {"lattice_angstrom": [[12.137, 0.0, 0.0], [0.0, 12.137, 0.0], [0.0, 0.0, 12.137]], "sites_fractional": [["Ca", 0.1308, 0.718, 0.7241], ["O", 0.2795, 0.9778, 0.5226], ["O", 0.8971, 0.2935, 0.1545], ["Sc", 0.6779, 0.3649, 0.4009], ["O", 0.6803, 0.7804, 0.3263], ["O", 0.7714, 0.9736, 0.645], ["Ca", 0.463, 0.4651, 0.2226], ["Ca", 0.7405, 0.4234, 0.1598], ["O", 0.682, 0.65, 0.8514], ["Ca", 0.9346, 0.9364, 0.7584], ["O", 0.0757, 0.3364, 0.6637], ["O", 0.6945, 0.4512, 0.5553], ["Ca", 0.1491, 0.057, 0.4128], ["Ca", 0.3394, 0.4003, 0.4473], ["Ca", 0.1711, 0.9853, 0.6719], ["O", 0.385, 0.3074, 0.2733], ["O", 0.6864, 0.2745, 0.2565], ["Ca", 0.7142, 0.8139, 0.7863], ["Ca", 0.6757, 0.0549, 0.7901], ["O", 0.2688, 0.3462, 0.8548], ["Ca", 0.2011, 0.5757, 0.2959], ["Ca", 0.9411, 0.8548, 0.9918], ["O", 0.8584, 0.3203, 0.453], ["O", 0.0415, 0.5318, 0.9131], ["Ca", 0.7025, 0.3138, 0.8767], ["Ca", 0.2553, 0.2526, 0.6447], ["O", 0.0988, 0.7254, 0.2843], ["O", 0.7731, 0.0306, 0.3837], ["O", 0.5807, 0.2589, 0.4687], ["O", 0.5681, 0.4141, 0.8003], ["O", 0.409, 0.5923, 0.919], ["O", 0.9131, 0.5259, 0.6599], ["Ca", 0.7484, 0.6149, 0.4213], ["O", 0.16, 0.6758, 0.5271], ["Ca", 0.5199, 0.6672, 0.3227], ["Ca", 0.2015, 0.2906, 0.2816], ["O", 0.0137, 0.9249, 0.3715], ["O", 0.4517, 0.6402, 0.6739], ["O", 0.477, 0.0759, 0.2392], ["Ca", 0.0501, 0.2608, 0.4927], ["Ca", 0.6211, 0.578, 0.686], ["O", 0.3693, 0.5642, 0.3716], ["Ca", 0.6215, 0.8433, 0.5092], ["O", 0.8015, 0.2712, 0.7201], ["O", 0.2874, 0.561, 0.1244], ["O", 0.5495, 0.1484, 0.6964], ["Ca", 0.6913, 0.7495, 0.1353], ["Ca", 0.9771, 0.1949, 0.7522], ["O", 0.0329, 0.1029, 0.587], ["Sc", 0.8347, 0.3892, 0.6096], ["Ca", 0.4363, 0.1718, 0.3981], ["Ca", 0.9685, 0.3989, 0.2981], ["Ca", 0.0272, 0.1652, 0.1265], ["Ca", 0.2391, 0.9168, 0.9256], ["O", 0.6133, 0.4984, 0.3304], ["Ca", 0.1248, 0.6315, 0.0436], ["O", 0.8364, 0.5264, 0.2813], ["O", 0.5377, 0.6387, 0.1313], ["Ca", 0.1023, 0.8888, 0.1978], ["Ca", 0.8621, 0.5833, 0.8546], ["Ca", 0.553, 0.2209, 0.1399], ["O", 0.548, 0.9131, 0.8017], ["Ca", 0.1923, 0.1753, 0.907], ["O", 0.1177, 0.8148, 0.0241], ["O", 0.932, 0.0026, 0.1329], ["Sc", 0.9482, 0.6453, 0.2496], ["O", 0.3597, 0.0786, 0.9762], ["O", 0.3014, 0.1123, 0.7467], ["O", 0.3911, 0.8222, 0.9965], ["O", 0.0363, 0.2887, 0.8989], ["O", 0.5061, 0.3806, 0.0617], ["O", 0.3847, 0.3739, 0.6157], ["O", 0.1981, 0.243, 0.0975], ["O", 0.8812, 0.7519, 0.1442], ["O", 0.1896, 0.5407, 0.7231], ["Ca", 0.0913, 0.5093, 0.5692], ["Ca", 0.3483, 0.6786, 0.5319], ["O", 0.7123, 0.7131, 0.596], ["Ca", 0.6155, 0.9739, 0.2941], ["Ca", 0.5838, 0.5248, 0.9515], ["Ca", 0.443, 0.192, 0.8488], ["O", 0.2625, 0.837, 0.7606], ["O", 0.1318, 0.4287, 0.4], ["Ca", 0.5122, 0.9619, 0.9929], ["Ca", 0.4266, 0.0049, 0.6527], ["O", 0.9167, 0.7574, 0.8058], ["O", 0.9203, 0.6954, 0.4228], ["O", 0.529, 0.0095, 0.4742], ["O", 0.0398, 0.5259, 0.1747], ["Sc", 0.0609, 0.7793, 0.4447], ["O", 0.2478, 0.2243, 0.4557], ["Sc", 0.1169, 0.4194, 0.8124], ["Sc", 0.3956, 0.6711, 0.0554], ["Ca", 0.5573, 0.3254, 0.6388], ["Ca", 0.3713, 0.4923, 0.7597], ["O", 0.2339, 0.9953, 0.2606], ["O", 0.7795, 0.4505, 0.9786], ["Ca", 0.3176, 0.3948, 0.0289], ["O", 0.0184, 0.8487, 0.6043], ["Ca", 0.9631, 0.4052, 0.0239], ["O", 0.6614, 0.9292, 0.1194], ["Ca", 0.8557, 0.8957, 0.2746], ["Ca", 0.8897, 0.7071, 0.6188], ["Ca", 0.3738, 0.931, 0.3797], ["Ca", 0.9098, 0.9866, 0.516], ["O", 0.6269, 0.151, 0.9581], ["O", 0.0388, 0.1999, 0.3149], ["O", 0.806, 0.9571, 0.8926], ["O", 0.4604, 0.7861, 0.4388], ["Ca", 0.8448, 0.1831, 0.304], ["Ca", 0.4284, 0.7599, 0.8112], ["O", 0.076, 0.0321, 0.8396], ["Ca", 0.7717, 0.0512, 0.0412], ["Ca", 0.6686, 0.1075, 0.5378], ["Ca", 0.3201, 0.1071, 0.1504]]}, "structure_after_r2scan": {"lattice_angstrom": [[12.083, -0.013, -0.173], [-0.013, 12.285, -0.196], [-0.173, -0.196, 12.005]], "sites_fractional": [["Ca", 0.1305, 0.7148, 0.7299], ["O", 0.2727, 0.9591, 0.5214], ["O", 0.8949, 0.2887, 0.1471], ["Sc", 0.68, 0.3683, 0.4006], ["O", 0.6812, 0.782, 0.328], ["O", 0.7698, 0.9752, 0.6421], ["Ca", 0.4626, 0.4687, 0.222], ["Ca", 0.7394, 0.4208, 0.1562], ["O", 0.6818, 0.6546, 0.8586], ["Ca", 0.9335, 0.9357, 0.7632], ["O", 0.0689, 0.3397, 0.6593], ["O", 0.698, 0.4529, 0.5578], ["Ca", 0.1499, 0.0544, 0.414], ["Ca", 0.3409, 0.4051, 0.4475], ["Ca", 0.1712, 0.9807, 0.6737], ["O", 0.3842, 0.3119, 0.2698], ["O", 0.6877, 0.2781, 0.2533], ["Ca", 0.7128, 0.8123, 0.7885], ["Ca", 0.673, 0.0513, 0.7912], ["O", 0.2696, 0.3451, 0.8535], ["Ca", 0.2001, 0.5718, 0.2949], ["Ca", 0.9348, 0.8481, 0.9943], ["O", 0.8616, 0.3242, 0.4505], ["O", 0.0384, 0.5284, 0.915], ["Ca", 0.7026, 0.3127, 0.873], ["Ca", 0.2559, 0.2535, 0.6428], ["O", 0.101, 0.723, 0.2863], ["O", 0.7738, 0.035, 0.3832], ["O", 0.5871, 0.2599, 0.4664], ["O", 0.5733, 0.4204, 0.798], ["O", 0.4133, 0.5994, 0.9164], ["O", 0.915, 0.5306, 0.6623], ["Ca", 0.7495, 0.6158, 0.4217], ["O", 0.1568, 0.6754, 0.5347], ["Ca", 0.5201, 0.6686, 0.3293], ["Ca", 0.201, 0.2839, 0.2837], ["O", 0.0128, 0.9217, 0.3727], ["O", 0.4484, 0.6382, 0.674], ["O", 0.4817, 0.0794, 0.2287], ["Ca", 0.0491, 0.2599, 0.4888], ["Ca", 0.6195, 0.5799, 0.6855], ["O", 0.3687, 0.5678, 0.3757], ["Ca", 0.6301, 0.8501, 0.5115], ["O", 0.8012, 0.2729, 0.7141], ["O", 0.2865, 0.5609, 0.1214], ["O", 0.5516, 0.1518, 0.698], ["Ca", 0.6873, 0.7477, 0.1345], ["Ca", 0.9757, 0.1964, 0.7439], ["O", 0.0384, 0.1045, 0.5822], ["Sc", 0.8399, 0.3914, 0.6102], ["Ca", 0.4416, 0.176, 0.3913], ["Ca", 0.9691, 0.3973, 0.2946], ["Ca", 0.0247, 0.1595, 0.1228], ["Ca", 0.2366, 0.9134, 0.9322], ["O", 0.6124, 0.501, 0.3339], ["Ca", 0.1195, 0.6303, 0.0486], ["O", 0.8369, 0.5239, 0.2824], ["O", 0.5345, 0.6388, 0.136], ["Ca", 0.0993, 0.885, 0.2012], ["Ca", 0.8621, 0.5837, 0.8554], ["Ca", 0.5517, 0.2235, 0.1343], ["O", 0.5463, 0.9137, 0.7991], ["Ca", 0.1929, 0.1746, 0.9032], ["O", 0.1153, 0.8113, 0.0245], ["O", 0.9327, 0.9973, 0.1328], ["Sc", 0.9466, 0.643, 0.2525], ["O", 0.3603, 0.0798, 0.9744], ["O", 0.3022, 0.1134, 0.74], ["O", 0.3934, 0.8247, 0.0026], ["O", 0.0378, 0.2892, 0.8924], ["O", 0.5064, 0.3823, 0.059], ["O", 0.3866, 0.3712, 0.616], ["O", 0.195, 0.2375, 0.0958], ["O", 0.8795, 0.747, 0.1449], ["O", 0.1889, 0.539, 0.7274], ["Ca", 0.0901, 0.5101, 0.5691], ["Ca", 0.3458, 0.6897, 0.5339], ["O", 0.7114, 0.7151, 0.5994], ["Ca", 0.6136, 0.9754, 0.2937], ["Ca", 0.5847, 0.5271, 0.9524], ["Ca", 0.4428, 0.1926, 0.8488], ["O", 0.2605, 0.835, 0.7657], ["O", 0.1362, 0.4251, 0.3997], ["Ca", 0.5119, 0.9653, 0.9961], ["Ca", 0.4275, 0.007, 0.6479], ["O", 0.9155, 0.758, 0.8096], ["O", 0.9223, 0.6947, 0.4244], ["O", 0.5273, 0.0153, 0.4707], ["O", 0.0386, 0.5222, 0.1762], ["Sc", 0.063, 0.7804, 0.4493], ["O", 0.2539, 0.2172, 0.4526], ["Sc", 0.116, 0.4191, 0.8116], ["Sc", 0.3931, 0.6727, 0.0559], ["Ca", 0.5608, 0.3257, 0.6384], ["Ca", 0.3712, 0.4929, 0.7604], ["O", 0.2347, 0.9947, 0.2584], ["O", 0.7801, 0.4506, 0.9761], ["Ca", 0.313, 0.3886, 0.0339], ["O", 0.016, 0.8512, 0.608], ["Ca", 0.9625, 0.401, 0.0208], ["O", 0.6686, 0.9271, 0.1212], ["Ca", 0.8518, 0.8976, 0.2708], ["Ca", 0.8912, 0.708, 0.6208], ["Ca", 0.3734, 0.929, 0.38], ["Ca", 0.911, 0.9861, 0.5163], ["O", 0.6265, 0.1503, 0.9593], ["O", 0.0372, 0.1975, 0.3112], ["O", 0.8044, 0.9562, 0.8936], ["O", 0.4638, 0.7912, 0.4453], ["Ca", 0.8432, 0.1847, 0.303], ["Ca", 0.4285, 0.761, 0.8132], ["O", 0.0782, 0.0322, 0.8409], ["Ca", 0.7714, 0.0512, 0.0437], ["Ca", 0.6722, 0.1125, 0.5395], ["Ca", 0.3185, 0.1049, 0.1489]]}, "run_times": ["r²SCAN and HSE06 on the channel's crystal in our DFT code (8 atoms): 44 s on 16 vCPUs (Intel Xeon).", "melt and quench of the insulator on the channel with PET-MAD, 10 runs (237 atoms): 529 to 1,147 s each on 16 vCPUs (AMD EPYC, Intel Xeon).", "r²SCAN relaxation of the stack in our DFT code, 10 runs (237 atoms): 375 to 648 s each on 16 vCPUs (AMD EPYC, Intel Xeon).", "melt, quench and vibrations of the glass with PET-MAD, on its energy's gradient, 6 runs (115 atoms): 4,518 to 4,684 s each on 4 vCPUs (AMD EPYC).", "r²SCAN relaxation of the glass in our DFT code, 6 runs (115 atoms): 84 to 730 s each on 16 vCPUs (AMD EPYC, Intel Xeon).", "levels of the glass in our DFT code, once with HSE06 and twice with dielectric-dependent PBE0, 6 runs (115 atoms): 312 to 742 s each on 16 vCPUs (AMD EPYC, Intel Xeon)."]}